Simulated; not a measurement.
{"formula": "Mg5Rh4In", "space_group": "P4/mmm", "property": "Bader charges", "method": {"name": "r²SCAN, with Bader's analysis of the density", "program": "our DFT code", "known_error": "In our tests on over 100 crystals, our DFT code's and VASP's mean charges of an element differed by 0.01 e in the median, and by about 0.3 e at most, in perchlorates, where our DFT code's match a calculation with all the electrons."}, "notes": ["Sites are numbered by element in the order of the structure's list, and are given only where an element's atoms differ by 0.05 e or more.", "A Bader charge is not an oxidation state: in a salt it's usually smaller, and in an alloy it also counts how the atoms share the space.", "Our own script averages the atoms' charges, and gives any maximum of the density on a bond between two like atoms of a non-metal or metalloid to those atoms.", "Electrons between the atoms, as in an electride, count as an atom's unless the density has a maximum there."], "structure": {"cell": {"a": 3.145, "c": 16.299}, "sites": [["Mg", "1a", 0, 0, 0], ["Mg", "2g", 0, 0, 0.1851], ["Mg", "2g", 0, 0, 0.3671], ["Rh", "2h", 0.5, 0.5, 0.0926], ["Rh", "2h", 0.5, 0.5, 0.2802], ["In", "1d", 0.5, 0.5, 0.5]], "relaxed_in": "r²SCAN", "starting_structure": "a calculated one from the Alexandria database"}, "values": {"mean_charges_e": {"Mg": 1.57, "Rh": -1.75, "In": -0.87}, "charges_of_unlike_sites_e": {"Rh1": -1.59, "Rh2": -1.91}, "mean_basin_volumes_Å3": {"Mg": 5.5, "Rh": 25.9, "In": 30.4}}, "ground_state": {"method": "r²SCAN", "program": "our DFT code", "energy_above_hull_meV_per_atom": 68, "magnetic_order": "none"}, "run_times": {"this_property": ["Our DFT code, r²SCAN single point with Bader charges (10 atoms, 512 k-points): 17 s on 4 vCPUs (AMD EPYC)."]}}